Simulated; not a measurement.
{"formula": "Ba3Cu3Sc4O12", "space_group": "I4/mcm", "property": "lattice thermal conductivity", "of": {"temperature_K": 300}, "method": {"name": "the phonons' Boltzmann equation with three-phonon, four-phonon and isotope scattering but none by spins, and wave-like tunnelling between branches, on forces from r²SCAN", "program": "The DFT code, phono3py 4.13 and FourPhonon 1.3, with our own scripts for the force constants", "known_error": "In our test of r²SCAN near 300 K on 44 crystals that are bonded in three dimensions, it lay typically 13% above single crystals' measured values and 50% above polycrystals', and one in ten was off by a factor of 2. None of those was a metal or a magnet, or held hydrogen."}, "notes": ["The crystal is taken as perfectly ordered, and any mixing of its elements on one kind of site, as in a solid solution, would usually lower the conductivity, and greatly if their masses differ widely.", "The conductivity is a mean over directions, for the perfect lattice as it is at 0 K, whether or not that survives to this temperature.", "The force constants were fitted to the forces in 32 randomly displaced supercells, with Born charges found by perturbation theory with PBEsol+U, on the crystal as relaxed in that, with a U of 7 eV on Cu.", "The forces are those of the ferromagnetic state that was calculated, at 0 K. Heat that the spins carry is left out, and so is their scattering of phonons. That scattering would lower the lattice's part, above all where the spins are disordered. In our test at 300 K, MnF₂, MnO and MnTe, and NiO and Fe₂O₃ with a U, came out at 0.7 to 1.4 times their measured conductivities, but Cr₂O₃ at 3.4 times.", "The strongest bonds set the cubic forces' share, which says little of a loosely held atom.", "The carriers' medians are weighted by the heat that each mode carries, and that of the free path needn't be the product of the other two. These medians follow whichever modes still carry the heat, so more scattering can raise them.", "Branches are counted from the lowest at each wavevector.", "The phonons' mesh has 90 wavevectors, and a listed mode's share of the heat is that of all its equivalent wavevectors together. The modes nearest Γ also stand for the longer waves that the mesh misses, so their shares, and those of the lowest frequencies, depend on the mesh.", "Tunnelling between branches is in the conductivity, and is left out of the shares of the heat and of the medians.", "The grains' walls are taken to scatter every phonon. The values by axis within one grain have the bulk crystal's tunnelling.", "An element's sites are numbered in the order in which the structure lists them.", "The heat capacity and the diffusivity too are the vibrations' alone.", "Wavevectors q are in the reciprocal axes of the conventional cell.", "The remaining notes are on the crystal's structure and ground state.", "r²SCAN can choose the wrong magnetic order, or give one to a crystal that really has none."], "caution": "The crystal's structure or ground state is in some doubt; see the notes after the results.", "values": {"conductivity_W_per_m_K": 2.4, "conductivity_by_axis_W_per_m_K": {"a": 2.0, "b": 2.0, "c": 3.0}, "isotopically_pure_conductivity_W_per_m_K": 2.4, "conductivity_in_100_nm_grains_W_per_m_K": 1.9, "conductivity_by_axis_within_one_100_nm_grain_W_per_m_K": {"a": 1.7, "b": 1.7, "c": 2.4}, "frequency_below_which_heat_is_carried_in_100_nm_grains_cm-1": {"50%": 75, "90%": 336}, "percent_of_heat_by_the_lowest_three_branches_in_100_nm_grains": 48, "lattice_thermal_diffusivity_mm2_per_s": 0.94, "isochoric_heat_capacity_MJ_per_m3_K": 2.5, "heat_carriers": {"median_free_path_nm": 23, "median_speed_km_per_s": 2.6, "median_lifetime_ps": 9.7, "percent_of_heat_capacity_that_carries_half_the_heat": 0.47}, "frequency_below_which_heat_is_carried_cm-1": {"50%": 54, "90%": 316}, "percent_of_heat_by_frequency_cm-1": {"0 to 50": 40, "50 to 100": 27, "100 to 150": 6, "150 to 200": 5, "200 to 250": 4, "250 to 300": 7, "300 to 350": 5, "350 to 400": 3, "over 400": 4}, "percent_of_heat_by_branch": {"1": 23, "2": 20, "3": 17, "4": 0, "5": 0, "6": 1, "7 to 132": 38}, "modes_that_carry_the_most_heat": [{"branch": 3, "at": "q = (1/3, 0, 0)", "equivalent_wavevectors": 4, "frequency_cm-1": 54, "speed_km_per_s": 4.7, "lifetime_ps": 12, "percent_of_heat": 9.1}, {"branch": 3, "at": "q = (0, 0, 1/5)", "equivalent_wavevectors": 2, "frequency_cm-1": 50, "speed_km_per_s": 5.7, "lifetime_ps": 17, "percent_of_heat": 7.4}, {"branch": 1, "at": "q = (1/3, 0, 0)", "equivalent_wavevectors": 4, "frequency_cm-1": 31, "speed_km_per_s": 3.0, "lifetime_ps": 22, "percent_of_heat": 7.1}, {"branch": 2, "at": "q = (1/3, 0, 0)", "equivalent_wavevectors": 4, "frequency_cm-1": 34, "speed_km_per_s": 3.2, "lifetime_ps": 17, "percent_of_heat": 6.1}, {"branch": 1, "at": "q = (1/3, 0, 1/5)", "equivalent_wavevectors": 8, "frequency_cm-1": 41, "speed_km_per_s": 2.7, "lifetime_ps": 13, "percent_of_heat": 5.1}, {"branch": 2, "at": "q = (1/3, 0, 1/5)", "equivalent_wavevectors": 8, "frequency_cm-1": 42, "speed_km_per_s": 2.7, "lifetime_ps": 11, "percent_of_heat": 4.4}, {"branch": 1, "at": "q = (0, 0, 1/5)", "equivalent_wavevectors": 2, "frequency_cm-1": 27, "speed_km_per_s": 3.3, "lifetime_ps": 29, "percent_of_heat": 4.3}, {"branch": 2, "at": "q = (0, 0, 1/5)", "equivalent_wavevectors": 2, "frequency_cm-1": 27, "speed_km_per_s": 3.3, "lifetime_ps": 29, "percent_of_heat": 4.3}], "heat_capacity_weighted_anharmonic_linewidth_percent_of_frequency": 2.4, "cubic_forces_at_classical_thermal_displacements_percent_of_harmonic": 16, "four_phonon_percent_of_heat_carrying_phonons_scattering": 13, "tunnelling_percent_of_conductivity": 25}, "structure": {"cell": {"a": 11.912, "c": 8.38}, "sites": [["Ba", "4c", 0, 0, 0], ["Ba", "8h", 0.223, 0.723, 0], ["Cu", "4b", 0, 0.5, 0.25], ["Cu", "8h", 0.3957, 0.8957, 0], ["Sc", "16j", 0.2416, 0, 0.25], ["O", "16i", 0.1277, 0.1277, 0.25], ["O", "16k", 0.0018, 0.264, 0], ["O", "16l", 0.1155, 0.6155, 0.2695]], "relaxed_in": "r²SCAN", "starting_structure": "a calculated one from the Materials Project"}, "ground_state": {"method": "r²SCAN", "program": "dft", "energy_above_hull_meV_per_atom": 0, "magnetic_order": "ferromagnetic", "kind_of_order_is_decided_in_this_method": false}, "notes_on_the_results": {"notes": ["The conductivity would be 12% higher without four-phonon scattering, and unchanged in the relaxation-time approximation.", "Our own correction for the longest sound waves, which phono3py's mesh samples poorly, gives 16% of the conductivity.", "Tunnelling isn't calculated again for the mean values without four-phonon scattering, with one isotope of each element and in grains, but is held at 0.58 W/(m K).", "By the fitted force constants, the lowest optical mode at Γ is 54 cm⁻¹, moving the atoms mostly perpendicular to c, with 73% of its kinetic energy on Ba (73% on Ba2) and 11% on O; and the lowest mode of the waves that double the cell, at q = (1/2, 1/2, 0), is 47 cm⁻¹, moving the atoms mostly perpendicular to c, with 54% of its kinetic energy on Ba (54% on Ba2), 21% on Cu (17% on Cu2), 14% on O and 11% on Sc.", "A separate calculation of its harmonic spectrum, by frozen waves, found no imaginary mode at its own wavevectors.", "The remaining notes are on the crystal's structure and ground state.", "The magnetic order is undecided, since the lowest states are too close to rank with confidence.", "The gap depends on the order: in r²SCAN and on the same k-points, another state, with opposed spins and no net moment, has a gap that is 0.18 eV wider.", "Without a U, the gap in r²SCAN of a compound with moments on an open d shell can be several times too narrow."]}, "run_times": {"this_property": ["Drawing of randomly displaced supercells: 3 s on 4 vCPUs (AMD EPYC).", "r²SCAN single point, 36 runs (spin-polarised): from 62 s (176 atoms, 2 k-points) to 6.5 min (220 atoms, 2×2×2 k-mesh) on 16 vCPUs (AMD EPYC), summing to 1.7 h.", "PBEsol+U single point, 2 runs (44 atoms, 3×3×3 k-mesh, spin-polarised): 32 to 37 s each on 4 vCPUs (AMD EPYC).", "PBEsol+U single point (44 atoms, 96 k-points, spin-polarised): 45 s on 16 vCPUs (AMD EPYC).", "PBEsol+U search for the lowest filling of the orbitals (44 atoms, 2×2×2 k-mesh, spin-polarised, light settings): 39 s on 4 vCPUs (AMD EPYC).", "PBEsol+U relaxation (44 atoms, 3×3×3 k-mesh, spin-polarised, 5 steps): 26 s on 16 vCPUs (AMD EPYC).", "PBEsol+U single point with band energies, 2 runs (44 atoms, 96 k-points, spin-polarised): 33 s (bands at 6 k-points) and 72 s (bands at 25 k-points) on 16 vCPUs (AMD EPYC).", "PBEsol+U DFPT permittivity and Born charges with their ground state (44 atoms, 32 k-points, 192-point k-mesh for the field's response in a reduced basis, spin-polarised): 10 min on 32 vCPUs (AMD EPYC).", "phono3py and FourPhonon, phonon Boltzmann transport with three-phonon scattering and randomly sampled four-phonon processes, after a fit of force constants to given forces (44 atoms, 90 three-phonon q-points): 4.4 min on 16 vCPUs (Intel Xeon).", "Together these used 34 vCPU-hours."]}}